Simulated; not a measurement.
{"formula": "SrS3", "space_group": "Aea2", "property": "large polarons", "method": {"name": "r²SCAN+rVV10, by Fröhlich's model and Feynman's solution of it, from the band masses, the Born charges and the vibrations at Γ, with the response to a field in r²SCAN", "program": "dft", "known_error": "In our tests on six simple semiconductors and halides, the electrons' coupling lay within 20% of the value that follows from measurements in five (listed by Devreese, arXiv:cond-mat/0004497) and was half of it in CuCl (whose measured phonon we took from memory), and holes, edges of d or f bands and compounds of Pb, Bi or Po weren't tested."}, "notes": ["Masses are in electron masses, at the polar phonons' energy from each band edge, and α is the Fröhlich coupling. The model leaves out short-range forces, which can trap a carrier whatever its α.", "Here k is in the reciprocal vectors of the cell that is given.", "The remaining notes are on the crystal's structure and ground state.", "A real form can lie above another if it is made at high pressure or temperature. DFT can also misrank two forms, as r²SCAN puts rutile above anatase, and hcp Co above bcc.", "The gap in r²SCAN+rVV10 is typically 20 to 30% too narrow, by our tests."], "caution": "Some of these results are doubtful; see the notes after them.", "structure": {"cell": {"a": 6.825, "b": 8.121, "c": 7.088}, "sites": [["Sr", "4a", 0, 0, 0], ["S", "4a", 0, 0, 0.4635], ["S", "8b", 0.1394, 0.1673, 0.6405]], "relaxed_in": "r²SCAN+rVV10", "starting_structure": "a calculated one from the Materials Project"}, "values": {"electron_frohlich_coupling": 3.07, "electron_polaron_binding_meV": 53, "electron_polaron_mass_m_e": 1.7, "hole_frohlich_coupling": 2.6, "hole_polaron_binding_meV": 46, "hole_polaron_mass_m_e": 1.2, "mean_longitudinal_polar_phonon_meV": 17}, "ground_state": {"method": "r²SCAN+rVV10", "program": "dft", "energy_above_hull_meV_per_atom": 22, "magnetic_order": "none"}, "notes_on_the_results": {"notes": ["ε∞ is 4.96 and ε₀ is 10.7, and 1/ε∞ − 1/ε₀, as a mean over directions, is 0.104. The longitudinal polar modes that screen most lie between 6 and 33 meV. One mean stands for them only roughly.", "Electrons, at the zone-boundary point k = (0, 1, 0): the conductivity mass is 0.84, and α uses ⟨√m⟩² = 0.92, over 2 bands. Summed over the polar modes, α is 3.07, and with a mean phonon of 17 meV the length √(ħ/2mω) is 15.8 Å. The polaron is bound by 53.5 meV, and its mass is 1.7. The bands' mixing, which is left out, would make the polaron heavier. By direction and band, the masses run from about 0.46 to 3.3 or more, so one mass stands for them only roughly.", "Holes, at the zone-boundary point k = (0, 1, 0): the conductivity mass is 0.71, and α uses ⟨√m⟩² = 0.71. Summed over the polar modes, α is 2.60, and with a mean phonon of 17 meV the length √(ħ/2mω) is 17.7 Å. The polaron is bound by 46.0 meV, and its mass is 1.2.", "In this method a strain lowers the structure's energy, so it is mechanically unstable, and these values are for it undistorted.", "With so narrow a calculated gap, ε∞ and a light band's mass can be far off, and the polarons' values with them.", "The remaining notes are on the crystal's structure and ground state.", "Another structure of this formula, one built by analogy with a form of BaS₃, in space group P-42_1m, lies 10 meV per atom below the crystal."]}, "run_times": {"this_property": ["r²SCAN+rVV10 finite-difference Γ-point phonons with their ground state, 2 runs (8 atoms): 78 s (128 k-points) and 4.6 min (500 k-points) on 16 vCPUs (Intel Xeon).", "r²SCAN DFPT permittivity and Born charges with their ground state (8 atoms, 128 k-points, further k-points of its own for the field's response): 29 s on 16 vCPUs (Intel Xeon).", "r²SCAN+rVV10 single point with band energies (8 atoms, 60 k-points, bands at 56 k-points): 18 s on 4 vCPUs (AMD EPYC).", "Together these used 1.7 vCPU-hours."]}}